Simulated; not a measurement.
{"material": "amorphous Ga₁₂Se₇₄Te₁₄", "family": "selector and phase-change alloys", "design": {"base": "Se", "second": "Ga", "second_percent": 12, "third": "Te", "third_percent": 14, "fourth": null, "fourth_percent": 0}, "nominal_atomic_percent": {"Ga": 12.0, "Se": 74.0, "Te": 14.0}, "method": "One cell of this glass, which learned potentials quenched from the melt and DFT then relaxed. One cell's values scatter about the glass's. The melts were cooled under a load, which was chosen to bring six trial glasses near their measured densities. So fast a quench leaves more disorder than a real glass has, and the composition may really crystallise or unmix. VASP then calculated the cells in r²SCAN+rVV10 at one k-point, without spin. A cell counts as relaxed if no force is over 0.15 eV/Å. A learned potential proposes how the ions follow a strain or a field, and directions in which it slides are pinned. That can leave one cell's modulus a fifth too high. The moduli are Voigt's averages, an upper bound. Neighbours are counted within 0.4 Å of the sum of their covalent radii but not across four-membered rings, and their means are over the atoms. The mean bond length averages each kind of bond's median. The formation energy is from the elements' crystals and molecules, whose runs had their own cutoff and k-meshes, with no correction. The electrons' responses are plain r²SCAN's. The spectrum is of independent electrons on a finer mesh, with the empty bands raised by HSE06's shift. Tauc's line is fitted where α is 100,000 to 400,000 per cm. The index is at 1550 nm, from that spectrum alone. The index leaves out the defects' absorption, below the Tauc gap or under 0.25 eV in r²SCAN. A nearly gapless cell's index can be a fifth from the others'.", "check_against_measurements": {"summary": "Against measurements on chalcogenide films and glasses, this method's mean error, and its root-mean-square error in a change, were: density 3% low and 4% (32 cases, and 1 with no value); Young's modulus 14% low and 20% (32 cases); index 7% high and 11% (18 cases); dielectric constant κ 4% high and 24% (8 cases, and 2 with no value); Tauc gap 22% low and 29% (27 cases). Over amorphous materials of all sorts, they were 1% high and 2% for 50 bond lengths, and 1% high and 13% for 53 coordination numbers. Between like materials the Tauc gap did no better than predicting no change. There were too few cases to judge dielectric constant κ. No formation energy or thermal conductivity was compared.", "properties": {"density": {"bar": "met", "least_change_taken_as_resolved": "10%"}, "Young's modulus": {"bar": "missed, with an error in a change of 20%, against a bar of 13% and 44% for predicting no change", "least_change_taken_as_resolved": "22%"}, "refractive index": {"bar": "missed, with an error in a change of 11%, against a bar of 3.5% and 22% for predicting no change", "least_change_taken_as_resolved": "13%"}, "mean bond length": {"bar": "missed, with an error in a change of 2.7% among films, against a bar of 2% and 22% for predicting no change", "least_change_taken_as_resolved": "4%"}, "mean coordination number": {"bar": "missed, with an error in a change of 13% (15% among films), against a bar of 10% and 69% for predicting no change", "least_change_taken_as_resolved": "17%"}}, "failed": {"Tauc gap, between like materials": "an error in a change of 29%, against a bar of 9% and 24% for predicting no change"}}, "atoms_in_the_cell": {"Ga": 12, "Se": 74, "Te": 14}, "density_g_per_cm3": 4.585, "youngs_modulus_gpa": 14.409, "mean_coordination": 2.34, "mean_bond_length_angstrom": 2.444, "formation_energy_ev_per_atom": -0.109, "bulk_modulus_gpa": 12.925, "shear_modulus_gpa": 5.482, "failures": [], "structure_from_the_learned_potential": {"cubic_cell_side_angstrom": 14.563, "positions_angstrom": {"Ga": [[11.397, 3.318, 14.021], [7.852, 2.149, 13.559], [14.009, 0.96, 12.743], [12.658, 13.087, 11.481], [8.699, 9.377, 0.585], [8.054, 12.626, 13.744], [13.14, 4.128, 11.218], [10.413, 9.805, 11.985], [0.759, 4.045, 13.295], [11.72, 14.509, 8.139], [10.129, 0.793, 1.882], [11.312, 11.579, 9.099]], "Se": [[11.918, 5.236, 9.5], [12.528, 10.698, 11.07], [3.68, 1.446, 3.415], [6.846, 13.217, 11.766], [5.667, 2.367, 14.501], [1.086, 14.033, 4.01], [14.225, 1.132, 3.183], [11.946, 8.85, 1.992], [8.939, 5.085, 3.314], [11.956, 12.979, 4.546], [11.154, 7.605, 12.515], [13.519, 8.611, 0.168], [9.992, 11.113, 13.995], [4.761, 12.892, 3.714], [14.105, 12.152, 4.182], [4.344, 9.337, 4.32], [9.712, 9.994, 8.381], [1.261, 6.386, 5.878], [9.917, 0.292, 6.532], [10.115, 7.593, 1.293], [6.207, 13.872, 6.51], [10.62, 13.683, 10.218], [0.614, 9.533, 1.451], [7.573, 10.559, 2.3], [0.915, 1.908, 14.292], [0.809, 10.478, 8.733], [2.378, 11.94, 7.668], [9.162, 3.783, 8.188], [7.239, 5.73, 11.059], [12.877, 12.461, 7.575], [10.249, 7.125, 6.045], [7.064, 2.835, 7.784], [7.219, 11.885, 5.759], [10.857, 13.084, 2.425], [2.989, 3.375, 2.351], [11.819, 2.44, 1.615], [4.277, 7.53, 12.059], [1.202, 7.685, 3.021], [9.13, 4.167, 13.901], [13.215, 1.813, 8.287], [4.462, 3.068, 12.577], [12.377, 13.925, 13.759], [10.939, 5.53, 4.435], [0.119, 14.142, 10.92], [1.681, 12.946, 0.186], [4.196, 9.357, 6.669], [7.687, 1.942, 11.135], [0.904, 3.914, 10.912], [11.006, 9.155, 5.237], [7.97, 1.509, 2.682], [2.002, 8.463, 9.177], [7.338, 8.35, 13.402], [13.004, 5.082, 13.503], [9.169, 0.201, 14.166], [4.691, 14.355, 1.931], [14.261, 2.891, 4.785], [8.553, 9.813, 10.476], [4.72, 4.889, 3.017], [4.11, 1.778, 8.073], [8.289, 3.078, 4.375], [2.082, 11.05, 13.31], [3.396, 1.174, 11.742], [4.475, 8.076, 1.358], [6.379, 11.811, 0.728], [11.942, 2.095, 11.919], [5.453, 11.379, 11.234], [12.477, 2.862, 6.295], [2.703, 0.549, 6.489], [1.235, 14.059, 7.889], [3.136, 11.96, 11.413], [13.692, 6.899, 6.889], [1.998, 5.759, 14.451], [3.089, 11.142, 3.544], [4.623, 0.372, 9.876]], "Te": [[6.609, 10.06, 7.39], [13.813, 12.664, 0.935], [1.773, 7.811, 11.661], [7.972, 0.206, 8.141], [1.972, 4.314, 7.13], [5.695, 5.538, 7.311], [0.282, 5.774, 1.786], [9.176, 3.953, 10.824], [13.398, 9.375, 6.526], [12.602, 7.518, 10.374], [5.807, 5.872, 0.984], [5.024, 9.388, 13.786], [7.301, 7.137, 8.993], [3.599, 5.358, 9.111]]}}, "structure_relaxed_by_dft": {"cubic_cell_side_angstrom": 14.528, "positions_angstrom": {"Ga": [[11.374, 3.314, 14.003], [7.835, 2.156, 13.561], [13.946, 0.948, 12.743], [12.61, 13.001, 11.533], [8.612, 9.387, 0.636], [8.028, 12.627, 13.703], [13.083, 4.112, 11.149], [10.327, 9.795, 11.974], [0.741, 4.02, 13.195], [11.724, 14.469, 8.167], [10.169, 0.72, 1.875], [11.272, 11.535, 9.072]], "Se": [[11.893, 5.251, 9.416], [12.462, 10.63, 11.066], [4.058, 1.624, 3.682], [6.926, 13.224, 11.666], [5.612, 2.311, 14.438], [1.144, 13.853, 4.097], [14.29, 0.988, 3.192], [11.934, 8.721, 1.905], [8.912, 4.95, 3.322], [11.926, 12.819, 4.543], [10.992, 7.551, 12.498], [13.373, 8.589, 14.471], [9.941, 11.099, 13.992], [4.735, 12.72, 3.663], [14.082, 11.995, 4.186], [4.122, 9.289, 4.311], [9.675, 9.937, 8.361], [1.265, 6.094, 5.52], [9.937, 0.397, 6.564], [9.992, 7.573, 1.369], [6.212, 13.934, 6.444], [10.602, 13.633, 10.227], [0.545, 9.466, 1.247], [7.366, 10.605, 2.251], [0.912, 1.918, 14.257], [0.73, 10.689, 8.882], [2.472, 12.209, 8.312], [9.148, 3.831, 8.194], [7.011, 5.714, 10.929], [12.813, 12.409, 7.513], [10.209, 7.008, 6.002], [7.054, 2.92, 7.742], [7.227, 11.943, 5.748], [10.896, 12.965, 2.387], [3.095, 3.415, 2.563], [11.831, 2.404, 1.615], [4.225, 7.421, 11.903], [1.08, 7.728, 2.897], [9.099, 4.196, 13.907], [13.221, 1.817, 8.284], [4.438, 3.093, 12.549], [12.36, 13.855, 13.797], [10.938, 5.422, 4.406], [0.136, 14.005, 10.989], [1.747, 12.963, 0.264], [4.042, 9.562, 6.644], [7.78, 1.965, 11.129], [0.88, 3.901, 10.818], [11.036, 9.023, 5.197], [8.011, 1.361, 2.734], [1.783, 8.616, 9.189], [7.33, 8.237, 13.435], [12.972, 5.084, 13.448], [9.184, 0.211, 14.124], [4.685, 14.407, 2.11], [14.325, 2.783, 4.753], [8.496, 9.826, 10.425], [4.707, 5.096, 3.184], [4.11, 1.821, 7.939], [8.29, 2.94, 4.422], [2.224, 11.051, 13.403], [3.405, 1.22, 11.599], [4.291, 8.219, 1.256], [6.231, 11.796, 0.577], [11.893, 2.083, 11.891], [5.528, 11.381, 11.151], [12.509, 2.789, 6.224], [2.671, 0.488, 6.455], [1.215, 14.23, 8.078], [3.229, 11.949, 11.425], [13.779, 6.622, 6.759], [2.056, 5.716, 14.32], [2.899, 11.076, 3.471], [4.688, 0.452, 9.768]], "Te": [[6.483, 10.1, 7.311], [13.86, 12.606, 0.985], [1.738, 7.827, 11.674], [7.977, 0.246, 8.135], [2.051, 4.177, 6.987], [5.752, 5.577, 7.143], [0.483, 5.591, 1.776], [9.096, 4.091, 10.85], [13.345, 9.062, 6.529], [12.485, 7.507, 10.39], [5.87, 6.162, 1.228], [5.033, 9.353, 13.601], [7.298, 7.139, 8.888], [3.568, 5.487, 8.864]]}}, "run_times": ["melt and quench on a learned NEP in LAMMPS, and an anneal on PET-MAD-S 1.6, 6 runs (100 atoms): 840 to 1,135 s each on 4 vCPUs (AMD EPYC).", "r²SCAN+rVV10 relaxation in VASP, 6 runs (100 atoms): 1,230 to 2,146 s each on 16 vCPUs (AMD EPYC, Intel Xeon).", "a step, with no result, 4 runs: 63 to 201 s each on 16 vCPUs (AMD EPYC, Intel Xeon).", "r²SCAN+rVV10 elastic constants in VASP, 6 runs (100 atoms): 808 to 2,154 s each on 16 vCPUs (AMD EPYC, Intel Xeon).", "HSE06 levels in VASP, 4 runs (100 atoms): 176 to 1,442 s each on 16 vCPUs (AMD EPYC).", "r²SCAN optical spectrum in VASP, 4 runs (100 atoms): 567 to 844 s each on 16 vCPUs (AMD EPYC)."]}